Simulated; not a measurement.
{"formula": "KAgFe2Cl8", "space_group": "P-3m1", "property": "band gap", "method": {"name": "HSE06, without phonons or spin–orbit coupling", "program": "dft", "known_error": "In our tests on 44 magnetic insulators of 3d metals, HSE06 missed the measured gap, mostly an edge of absorption, by 0.7 eV on average, and was usually too wide."}, "notes": ["Whether the gap is direct is judged in the zone of the magnetic cell, which is twice as large as the crystal's primitive cell and folds its bands.", "Excitations within a partly filled d shell can absorb light far below this gap.", "The remaining notes are on the crystal's structure and ground state.", "r²SCAN+U+rVV10 can choose the wrong magnetic order, or give one to a crystal that really has none."], "values": {"band_gap_eV": 3.08, "gap_type": "direct", "least_direct_gap_eV": 3.08, "sizes_of_the_largest_moments_within_atomic_spheres_μB": {"Fe": 3.91, "Cl": 0.17}}, "structure": {"cell": {"a": 7.172, "c": 8.289}, "sites": [["K", "1a", 0, 0, 0], ["Ag", "1b", 0, 0, 0.5], ["Fe", "2d", "1/3", "2/3", 0.2005], ["Cl", "2d", "1/3", "2/3", 0.9375], ["Cl", "6i", 0.1654, 0.8346, 0.2913]], "relaxed_in": "r²SCAN+U+rVV10 (U = 2.5 eV on Fe)", "starting_structure": "a calculated one from the Alexandria database"}, "ground_state": {"method": "r²SCAN+U+rVV10", "program": "dft", "energy_above_hull_meV_per_atom": 62, "band_gap_eV": 2.05, "magnetic_order": "antiferromagnetic"}, "run_times": {"this_property": ["HSE06 single point with band energies (24 atoms, 12 k-points, bands at 6 k-points, spin-polarised): 2.9 min on 32 vCPUs (Intel Xeon)."]}}